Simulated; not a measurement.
{"formula": "Cs2Ag2NpSe4", "space_group": "C2/m", "property": "effective masses", "method": {"name": "r²SCAN+rVV10 without spin–orbit coupling or phonons, as the bare bands' conductivity masses, averaged over each edge's carriers at 300 K", "program": "The DFT code and BoltzTraP2 26.3.1", "known_error": "We have no test on magnets or on bands as narrow as its electrons', whose masses depend strongly on the functional, and whose real carriers often hop as small polarons."}, "notes": ["A carrier's mass is the harmonic mean over directions.", "The distance to the next band is the least at one k-point, among the states within 0.1 eV of the edge.", "The masses are averaged over magnetic domains.", "The moments are held in their order, which a real crystal may have lost at 300 K. Another order, even of nearly the same energy, can halve or double a heavy mass.", "Values are capped at 50 mₑ. A heavier mass is only rough, and the interpolation's noise can make it far too light.", "In reality an actinide's 5f bands are much changed by spin–orbit coupling and by correlation, which are left out, so the figures for any edge that is made of them are only a rough guide.", "The remaining notes are on the crystal's structure and ground state.", "A partly filled 5f shell has several states in r²SCAN, and a calculation can end in one that is up to 0.1 eV per atom above the lowest, with another gap and another ranking of the magnetic orders.", "The ground state's moments on neptunium are the spins alone, without the orbital moments that spin–orbit coupling brings. The real moments on neptunium, and their order, may be quite different, or they may vanish.", "r²SCAN puts the filled 5f levels of neptunium too high and the empty ones too low, so the real gap may be much wider than r²SCAN's.", "r²SCAN+rVV10 can choose the wrong magnetic order, or give one to a crystal that really has none."], "caution": "Some of these results are doubtful; see the notes after them.", "values": {"electron_mass_mₑ": 6.4, "electron_masses_by_direction_mₑ": {"along b": 4.5, "at 8° from the normal to the bc plane": 5.8, "at 8° from c": 14}, "electron_density_of_states_mass_mₑ": 6.8, "effective_density_of_conduction_states_at_300_K_per_cm3": 4.4e+20, "distance_to_the_next_conduction_band_of_its_spin_eV": 0.01, "hole_mass_mₑ": 1.2, "hole_masses_by_direction_mₑ": {"along b": 0.46, "along a": 2.9, "normal to the ab plane": "over 50"}, "hole_density_of_states_mass_mₑ": 2.9, "effective_density_of_valence_states_at_300_K_per_cm3": 1.3e+20, "distance_to_the_next_valence_band_of_its_spin_eV": 0.32}, "structure": {"cell": {"a": 15.562, "b": 4.276, "c": 8.418, "beta": 108.74}, "sites": [["Cs", "4i", 0.1357, 0, 0.5681], ["Ag", "4i", 0.318, 0, 0.0189], ["Np", "2a", 0, 0, 0], ["Se", "4i", 0.1885, 0, 0.1784], ["Se", "4i", 0.487, 0, 0.223]], "relaxed_in": "r²SCAN+rVV10", "starting_structure": "a calculated one from the Alexandria database"}, "ground_state": {"method": "r²SCAN+rVV10", "program": "dft", "energy_above_hull_meV_per_atom": 0, "magnetic_order": "antiferromagnetic"}, "notes_on_the_results": {"notes": ["Holes: 0.46 mₑ along b, 2.93 along a and 260 normal to the ab plane, with a harmonic mean of 1.20. Their density-of-states mass, with all bands and valleys, is 2.94 mₑ. At the edge's own wavevector, the next band of its spin lies 0.46 eV lower. Among the states within 0.1 eV of the edge, that vertical distance falls to about 0.32 eV.", "The gap of these bands, 0.76 eV, is well under HSE06's, 1.43, so their edges may be other states than the real ones, or have other shapes.", "The magnetic cell is twice as large as the crystal's primitive cell. That folds the bands, so the next band can be the same one, brought from another wavevector."]}, "run_times": {"this_property": ["r²SCAN+rVV10 single point with band energies, 5 runs (18 atoms, 80 k-points, spin-polarised): from 6.9 min (bands at 61 k-points) to 15 min (bands at 320 k-points) on 32 vCPUs (Intel Xeon), summing to 48 min.", "BoltzTraP2, band interpolation and Boltzmann transport (18 atoms, 10 bands, 584 irreducible k-points): 6 s on 4 vCPUs (AMD EPYC).", "Together these used 26 vCPU-hours."]}}